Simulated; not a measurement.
{"formula": "Ag2VO3F", "space_group": "P2_1/c", "property": "effective masses", "method": {"name": "r²SCAN without spin–orbit coupling or phonons, as the bare bands' conductivity masses, averaged over each edge's carriers at 300 K", "program": "The DFT code and BoltzTraP2 26.3.1"}, "notes": ["A carrier's mass is the harmonic mean over directions.", "The distance to the next band is the least at one k-point, among the states within 0.1 eV of the edge.", "Coordinates of k are in the reciprocal axes of the conventional cell.", "The remaining notes are on the crystal's structure and ground state.", "r²SCAN puts Cu's and Ag's filled d levels too high, so such a compound's gap is typically 0.8 to 1.5 eV too narrow, and can close."], "caution": "Some of these results are doubtful; see the notes after them.", "values": {"electron_mass_mₑ": 8.3, "electron_masses_by_direction_mₑ": {"along b": 3.7, "at 19° from the normal to the bc plane": 15, "at 19° from c": 40}, "electron_density_of_states_mass_mₑ": 9.8, "effective_density_of_conduction_states_at_300_K_per_cm3": 7.8e+20, "conduction_bottom_at": "zone-boundary point k = (0.5, 0, −1)", "distance_to_the_next_conduction_band_eV": 0.0, "hole_mass_mₑ": 3.5, "hole_masses_by_direction_mₑ": {"along b": 2.6, "at 14° from [10−1]": 3.1, "at 31° from the normal to the bc plane": 6.3}, "hole_density_of_states_mass_mₑ": 3.5, "effective_density_of_valence_states_at_300_K_per_cm3": 1.6e+20, "valence_top_at": "zone-boundary point k = (0.5, 0, −1)", "distance_to_the_next_valence_band_eV": 0.0}, "structure": {"cell": {"a": 5.614, "b": 10.415, "c": 13.689, "beta": 114.56}, "sites": [["Ag", "4e", 0.0808, 0.2456, 0.2741], ["Ag", "4e", 0.1647, 0.5259, 0.4092], ["Ag", "4e", 0.1768, 0.5486, 0.9343], ["Ag", "4e", 0.2622, 0.6991, 0.5859], ["V", "4e", 0.3878, 0.235, 0.0858], ["V", "4e", 0.4321, 0.5167, 0.2144], ["O", "4e", 0.1743, 0.1705, 0.9676], ["O", "4e", 0.1564, 0.6027, 0.1653], ["O", "4e", 0.3008, 0.107, 0.5948], ["O", "4e", 0.298, 0.7238, 0.4037], ["O", "4e", 0.3586, 0.1496, 0.1895], ["O", "4e", 0.3916, 0.0785, 0.8052], ["F", "4e", 0.2125, 0.5606, 0.7539], ["F", "4e", 0.4571, 0.1115, 0.3958]], "relaxed_in": "r²SCAN", "starting_structure": "a measured one from the Crystallography Open Database"}, "ground_state": {"method": "r²SCAN", "program": "dft", "energy_above_hull_meV_per_atom": 0, "magnetic_order": "none"}, "notes_on_the_results": {"on_the_method": {"known_error": "We have no test on bands as narrow as its electrons' and holes', whose masses depend strongly on the functional, and whose real carriers often hop as small polarons."}}, "run_times": {"this_property": ["r²SCAN single point with band energies, 8 runs (56 atoms, 16 k-points): from 17 s (bands at 1 k-point) to 2.6 min (bands at 160 k-points) on 16 vCPUs (AMD EPYC), summing to 14 min.", "BoltzTraP2, band interpolation and Boltzmann transport (56 atoms, 20 bands, 418 irreducible k-points): 6 s on 4 vCPUs (AMD EPYC).", "Together these used 3.7 vCPU-hours."]}}